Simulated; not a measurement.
{"series": "Exchange of hydroxide, oxide or water for C₂H₅NO₂, to give Ti(IV) with n × glycinate, at a net charge of 0", "what_changes": "the number of ligands, n", "about": "These values are gathered from the members' own records, and the series may have further members that aren't given here. A pair of members is compared in the methods that have both. The methods disagree on it if two put it in opposite orders, each by more than any stated margin, and it's otherwise too close to tell if one is within that margin. Signs are counted likewise. A percentage is null where the mean size is within the margin. Agreement between methods doesn't show that they're right.", "quantities": [{"quantity": "log₁₀ K of exchange, with 12 outer waters", "methods_and_checks": ["Single points in def2-TZVPD and SMD water, with any CCSD(T) in a local approximation (DLPNO) and near its basis limit, on B3LYP-D4's structures and vibrations of the lowest forms that a learned potential proposed, at 25 °C. Any CCSD(T) has ωB97M-V's outer waters. All methods share their arrangements, which scatter by about 6 kJ/mol a solute, so small differences between members may be chance. We found too few measured constants of this sort to check it. As a rough guide, this is the check of our binding constants. Against 553 binding constants that were measured, or follow from measured constants, ωB97M-V's values with 12 outer waters were 2.5 powers of ten off on average (50% of their mean size), with a mean error of +1.8.", "The local approximation can err more for a metal's oxo ions than for other species. On seven such reactions it was within 0.04 eV of canonical CCSD(T) for four, and off by 1.0, 2.2 and 2.3 powers of ten for the rest, the last being for HMnO₄'s pKa with no outer waters, which it puts at −2.0 against the canonical −4.3 (about 50% off)."], "members": [{"member": "n = 1", "note": "[Ti(OH)₄(H₂O)₂] + C₂H₅NO₂ ⇌ [Ti(C₂H₄NO₂)(OH)₃(H₂O)] + 2 H₂O.", "ωB97M-V": 7.4, "PBE0-D3(BJ)": 7.6, "r²SCAN-D4": 5.7, "CCSD(T)": 8.2}, {"member": "n = 2", "note": "[Ti(C₂H₄NO₂)(OH)₃(H₂O)] + C₂H₅NO₂ ⇌ [Ti(C₂H₄NO₂)₂(OH)₂] + 2 H₂O.", "ωB97M-V": -2.2, "PBE0-D3(BJ)": -1.1, "r²SCAN-D4": -3.2, "CCSD(T)": -0.6}], "agreement": {"margin": 0.5, "all methods": {"on_each_member's_sign": {"agree": 2, "disagree": 0}, "on_each_pair's_order": {"agree": 1, "disagree": 0}}, "PBE0-D3(BJ) against ωB97M-V": {"on_each_member's_sign": {"agree": 2, "disagree": 0}, "on_each_pair's_order": {"agree": 1, "disagree": 0}, "mean_difference": 0.65, "mean_absolute_difference_as_percent_of_the_mean_size": 13.5, "mean_absolute_difference_in_changes_between_members_as_percent_of_their_mean_size": 9.4}, "r²SCAN-D4 against ωB97M-V": {"on_each_member's_sign": {"agree": 2, "disagree": 0}, "on_each_pair's_order": {"agree": 1, "disagree": 0}, "mean_difference": -1.35, "mean_absolute_difference_as_percent_of_the_mean_size": 28.1, "mean_absolute_difference_in_changes_between_members_as_percent_of_their_mean_size": 7.3}, "CCSD(T) against ωB97M-V": {"on_each_member's_sign": {"agree": 2, "disagree": 0}, "on_each_pair's_order": {"agree": 1, "disagree": 0}, "mean_difference": 1.2, "mean_absolute_difference_as_percent_of_the_mean_size": 25.0, "mean_absolute_difference_in_changes_between_members_as_percent_of_their_mean_size": 8.3}}}, {"quantity": "log₁₀ K of exchange, with no outer waters", "methods_and_checks": ["Single points in def2-TZVPD and SMD water, with any CCSD(T) in a local approximation (DLPNO) and near its basis limit, on B3LYP-D4's structures and vibrations of the lowest forms that a learned potential proposed, at 25 °C. Each species' form was chosen by ωB97M-V, allowing for outer waters, and so needn't be its lowest without them, or in another method. We found too few measured constants of this sort to check it. As a rough guide, this is the check of our binding constants. Against 553 binding constants that were measured, or follow from measured constants, ωB97M-V's values with no outer waters were 9.3 powers of ten off on average (185% of their mean size), with a mean error of +9.3.", "The local approximation can err more for a metal's oxo ions than for other species. On seven such reactions it was within 0.04 eV of canonical CCSD(T) for four, and off by 1.0, 2.2 and 2.3 powers of ten for the rest, the last being for HMnO₄'s pKa with no outer waters, which it puts at −2.0 against the canonical −4.3 (about 50% off)."], "members": [{"member": "n = 1", "note": "[Ti(OH)₄(H₂O)₂] + C₂H₅NO₂ ⇌ [Ti(C₂H₄NO₂)(OH)₃(H₂O)] + 2 H₂O.", "ωB97M-V": 8.9, "PBE0-D3(BJ)": 9.2, "r²SCAN-D4": 7.6, "LC-ωPBE-D3(BJ)": 9.8, "CCSD(T)": 9.7}, {"member": "n = 2", "note": "[Ti(C₂H₄NO₂)(OH)₃(H₂O)] + C₂H₅NO₂ ⇌ [Ti(C₂H₄NO₂)₂(OH)₂] + 2 H₂O.", "ωB97M-V": 3.6, "PBE0-D3(BJ)": 4.1, "r²SCAN-D4": 2.6, "LC-ωPBE-D3(BJ)": 4.5, "CCSD(T)": 5.1}], "agreement": {"margin": 0.5, "all methods": {"on_each_member's_sign": {"agree": 2, "disagree": 0}, "on_each_pair's_order": {"agree": 1, "disagree": 0}}, "PBE0-D3(BJ) against ωB97M-V": {"on_each_member's_sign": {"agree": 2, "disagree": 0}, "on_each_pair's_order": {"agree": 1, "disagree": 0}, "mean_difference": 0.4, "mean_absolute_difference_as_percent_of_the_mean_size": 6.4, "mean_absolute_difference_in_changes_between_members_as_percent_of_their_mean_size": 3.8}, "r²SCAN-D4 against ωB97M-V": {"on_each_member's_sign": {"agree": 2, "disagree": 0}, "on_each_pair's_order": {"agree": 1, "disagree": 0}, "mean_difference": -1.15, "mean_absolute_difference_as_percent_of_the_mean_size": 18.4, "mean_absolute_difference_in_changes_between_members_as_percent_of_their_mean_size": 5.7}, "LC-ωPBE-D3(BJ) against ωB97M-V": {"on_each_member's_sign": {"agree": 2, "disagree": 0}, "on_each_pair's_order": {"agree": 1, "disagree": 0}, "mean_difference": 0.9, "mean_absolute_difference_as_percent_of_the_mean_size": 14.4, "mean_absolute_difference_in_changes_between_members_as_percent_of_their_mean_size": 0.0}, "CCSD(T) against ωB97M-V": {"on_each_member's_sign": {"agree": 2, "disagree": 0}, "on_each_pair's_order": {"agree": 1, "disagree": 0}, "mean_difference": 1.15, "mean_absolute_difference_as_percent_of_the_mean_size": 18.4, "mean_absolute_difference_in_changes_between_members_as_percent_of_their_mean_size": 13.2}}}, {"quantity": "the product's shortest bond from the centre to that ligand, in Å", "methods_and_checks": ["B3LYP-D4 in C-PCM water, with no outer waters. Each species' form was chosen by ωB97M-V, allowing for outer waters, and so needn't be its lowest without them, or in another method."], "members": [{"member": "n = 1", "note": "In [Ti(C₂H₄NO₂)(OH)₃(H₂O)].", "B3LYP-D4": 2.026}, {"member": "n = 2", "note": "In [Ti(C₂H₄NO₂)₂(OH)₂].", "B3LYP-D4": 1.962}]}]}